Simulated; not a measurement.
{"formula": "LiNdTiO4", "space_group": "P4/nmm", "property": "effective masses", "method": {"name": "r²SCAN without spin–orbit coupling or phonons, as the bare bands' conductivity masses, averaged over each edge's carriers at 300 K", "program": "Our DFT code and BoltzTraP2 26.3.1"}, "notes": ["A carrier's mass is the harmonic mean over directions.", "The distance to the next band is the least at one k-point, among the states within 0.1 eV of the edge.", "Real 4f levels, which are left out, can lie within the gap, and then take the place of a band edge.", "Values are capped at 50 mₑ. A heavier mass is only rough, and the interpolation's noise can make it far too light.", "Coordinates of k are in the reciprocal axes of the conventional cell.", "The remaining notes are on the crystal's structure and ground state.", "Nd is calculated as trivalent, with its 4f electrons held in the core, so their moment and levels are left out. Its PAW file is pslibrary's, regenerated with an added f projector that was set by agreement with VASP.", "The gap in r²SCAN is usually too narrow, but the 4f levels that are left out, above all Pr's and Tb's, can really lie inside a wide gap, and make the real one narrower still."], "caution": "Some of these results are doubtful; see the notes after them.", "values": {"electron_mass_mₑ": 0.92, "electron_masses_by_direction_mₑ": {"in the ab plane": 0.61, "along c": "over 50"}, "electron_density_of_states_mass_mₑ": 2.4, "effective_density_of_conduction_states_at_300_K_per_cm3": 9.6e+19, "conduction_bottom_at": "Γ", "distance_to_the_next_conduction_band_eV": 0.0, "hole_mass_mₑ": 3.9, "hole_masses_by_direction_mₑ": {"in the ab plane": 2.8, "along c": 23}, "hole_density_of_states_mass_mₑ": 12, "effective_density_of_valence_states_at_300_K_per_cm3": 9.8e+20, "valence_top_at": "M", "distance_to_the_next_valence_band_eV": 0.0}, "structure": {"origin_choice": 2, "cell": {"a": 3.712, "c": 12.152}, "sites": [["Li", "2a", 0.75, 0.25, 0], ["Nd", "2c", 0.25, 0.25, 0.3833], ["Ti", "2c", 0.25, 0.25, 0.7925], ["O", "2c", 0.25, 0.25, 0.576], ["O", "2c", 0.25, 0.25, 0.939], ["O", "4f", 0.75, 0.25, 0.2485]], "relaxed_in": "r²SCAN", "starting_structure": "a calculated one from the Materials Project"}, "ground_state": {"method": "r²SCAN", "program": "our DFT code", "energy_above_hull_meV_per_atom": 14, "magnetic_order_without_4f_moments": "none"}, "notes_on_the_results": {"notes": ["Electrons, whose edge lies at Γ: 0.61 mₑ in the ab plane and 3200 along c, with a harmonic mean of 0.92. Their density-of-states mass, with all bands and valleys, is 2.44 mₑ. At the edge's own wavevector, the next band lies 0.01 eV higher. Among the states within 0.1 eV of the edge, that vertical distance falls to zero.", "Two bands meet at the valence top.", "HSE06 puts the valence top near k = (0.13, 0, 0), so the holes' masses may differ from these."], "on_the_method": {"known_error": "We have no test on bands as narrow as its holes', whose masses depend strongly on the functional, and whose real carriers often hop as small polarons."}}, "run_times": {"this_property": ["Our DFT code, r²SCAN single point with band energies, 3 runs (14 atoms, 50 k-points): from 7 s (bands at 2 k-points) to 11 s (bands at 45 k-points) on 4 vCPUs (AMD EPYC), summing to 27 s.", "Our DFT code, r²SCAN single point with band energies, 4 runs (14 atoms, 50 k-points): from 9 s (bands at 243 k-points) to 11 s (bands at 320 k-points) on 16 vCPUs (AMD EPYC), summing to 39 s.", "BoltzTraP2, band interpolation and Boltzmann transport (14 atoms, 7 bands, 504 irreducible k-points): 18 s on 4 vCPUs (AMD EPYC).", "Together these used 13 vCPU-minutes."]}}